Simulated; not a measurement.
{"film": "amorphous In–Ga–Zn oxide (In:Ga:Zn = 1:1:4)", "defect": "one added H", "method": "Plane-wave PAW DFT in VASP 6.6.1, with the potentials In_d, Ga_d_GW, Zn, O and H, at 450 eV, in a periodic amorphous cell of about 72 metal atoms, made self-consistent at the one k-point (¼, ¼, ¼). Each run begins with a rough one in PBEsol, which in a charged cell gives a BRMIX warning, as it starts from neutral atoms. Every run is a single point at a structure that r²SCAN relaxed in our DFT code, in a cell that a learned potential had quenched. A defect's structure is a minimum from a search about one site. It needn't be the lowest there, nor its charge the stable one. The cell has one defect for about 100 O, and a uniform background cancels any charge. Its O are matched to the perfect film's by the least movement, which also names any vacant site, and a distance from the defect is from the nearest of that site and its H. r²SCAN and LAK are meta-GGAs, and HSE06 is a screened hybrid. A quadrupole coupling, as NMR sees it, is C_Q = eQV_zz/h, where V_zz is the largest principal value in size of the electric field gradient at the nucleus, with the atoms at rest and no spin. η is that tensor's asymmetry, from 0 to 1, and near 1 the sign of C_Q means little. Q is 2.85783 for ²H, −25.58 for ¹⁷O, 772 for ¹¹⁵In, 107 for ⁷¹Ga and 122 for ⁶⁷Zn, in mb (Pyykkö, Mol. Phys. 116, 1328, 2018), the last good to 8%. The cores are frozen, so their polarisation is left out. The atoms described are any H, any hydroxyl's O, the nearest metal to any H on metal and, where electrons are trapped, the nearby metal or pair of metals whose spheres gain most s electrons in r²SCAN. Beside an H, those must also match the metals that hold the electrons in our DFT code. If that leaves no O or no metal, the most changed one is added, which is that within 4 Å whose 1s level the defect moves most, up or down. In, Ga and Zn count as bonded to O within 2.65, 2.35 and 2.5 Å, and to H within 2.45, 2.2 and 2.25, and H to O within 1.3.", "film's_making": "The film is modelled by 6 cubic, periodic and stoichiometric cells of 156 atoms, with no surface and no hydrogen of their own. A learned potential cooled each from a melt, at 10 K/ps from 1,900 to 700 K, at no pressure. 2 more of this film's cells were dropped for beginning to crystallise. r²SCAN relaxed the cells to zero pressure, though a cube keeps a shear stress of about 1 GPa, and aged them: it put a vacancy (neutral, and +2) or a proton at each O, or a hydride beside each metal atom, relaxed, undid that and relaxed again, and kept any form that was over 0.04 eV lower with no O–O or metal–metal bond. A wider search can still find lower ones. A sputtered or ALD film isn't made so, and its structure may differ.", "known_errors": "Against PySCF's r²SCAN with all electrons in 11 small molecules, the gradients at In, Ga and Zn were on average 10 to 12% too small with the usual potentials, and 2 to 4% with semicore ones, which free the next s and p shells. With either they were about 4% too small at O, and 3% too large at H. In four cells of amorphous InGaZnO₄, semicore potentials raised In's by 10%, Ga's by 9% and Zn's by 4%. No value here is corrected for that. In five defects' cells with the usual potentials, a cutoff of 600 eV or four k-points moved an element's in r²SCAN by under 1% on average. No larger cell was tried, and no second code has repeated a film.", "lab_check": "Against seven measured couplings of Zn, Ga and O in crystalline oxides and hydroxides, r²SCAN's median miss was 20%, which misses our bar of 15%, LAK's 20% and HSE06's 18%. r²SCAN's were 20 to 26% too small at three Ga, 43% at the one Zn, and up to 17% too large at three O. With semicore potentials, which we tried afterwards, its median miss was 18%. We found none at In or H, or in a film.", "series": "Quadrupole couplings: added H atoms in amorphous In–Ga–Zn oxide (In:Ga:Zn = 1:1:4)", "cell": {"name": "cell 3, site 128", "atoms_with_no_defect": "In12 Ga12 Zn48 O84", "side_Å": 12.46, "film's_density_g/cm³": 5.7}, "charge": "+1", "hydrogen_is": "a hydroxyl", "atoms_within_4_Å_of_the_defect_or_described_below,_by_their_numbers_in_this_cell,_xyz_in_Å": "H 156: 0.00 0.00 0.00; O 101: 0.50 0.73 0.43; O 102: -1.43 -0.58 -0.74; Zn 28: -1.57 1.32 -1.03; Ga 23: -1.96 -1.22 0.92; Zn 34: 0.41 0.70 2.41; In 9: 2.38 0.85 -0.42; Zn 62: 1.76 -1.90 -1.27; O 126: -1.21 -0.60 2.57; O 107: 0.95 -2.39 1.49; O 118: 2.01 -0.27 -2.19; O 144: -0.15 1.96 -2.37; Zn 44: -1.18 -1.74 -2.34; O 128: 0.20 -2.85 -1.50; O 155: -2.50 2.23 0.64; O 83: 0.10 2.59 2.61; O 78: 3.46 0.20 1.32; O 110: -1.95 -3.08 0.72; Zn 37: 0.60 3.48 -1.36; O 150: 2.46 2.83 -0.77; In 11: 0.90 0.69 -3.70; O 135: -3.68 -0.65 1.05; O 99: 1.57 -0.31 3.55; In 0: 0.11 -3.96 0.39", "about_this_form": ["The film doesn't go back once this defect is undone, so its changes include a lasting rearrangement."], "nuclei": [{"nucleus": "²H of atom 156", "is": "a hydroxyl's H", "neighbours_(and_how_many_O_each_metal_has)": "nearest O at 0.985 and 1.71 Å; its O has Zn at 1.98 Å (4 O), In at 2.06 Å (5 O)", "C_Q_MHz": {"r²SCAN": 0.225, "LAK": 0.223, "HSE06": 0.225}, "η": {"r²SCAN": 0.07, "LAK": 0.07, "HSE06": 0.07}}, {"nucleus": "¹⁷O of atom 101", "is": "a hydroxyl's O", "neighbours_(and_how_many_O_each_metal_has)": "Zn at 1.98 Å (4 O), In at 2.06 Å (5 O); H at 0.985 Å", "from_the_defect_Å": 0.99, "in_the_perfect_film": "Zn at 1.96 Å (4 O), In at 2.06 Å (5 O), Zn at 2.07 Å (5 O), Zn at 2.24 Å (5 O)", "moved_from_there_Å": 0.39, "in_the_perfect_film_in_r²SCAN": {"C_Q_MHz": -2.16, "η": 0.38}, "C_Q_MHz": {"r²SCAN": -4.87, "LAK": -5.14, "HSE06": -4.93}, "η": {"r²SCAN": 0.9, "LAK": 0.77, "HSE06": 0.94}}, {"nucleus": "⁶⁷Zn of atom 62", "is": "the most changed metal within 4 Å", "neighbours": "O at 1.84, 1.88 and 1.90 Å; nearest metal Zn at 2.79 Å", "from_the_defect_Å": 2.88, "in_the_perfect_film": "O at 1.91, 2.07, 2.10, 2.13 and 2.19 Å; nearest metal In at 2.67 Å", "moved_from_there_Å": 1.07, "in_the_perfect_film_in_r²SCAN": {"C_Q_MHz": -15.8, "η": 0.51}, "C_Q_MHz": {"r²SCAN": 56.7, "LAK": 57.8, "HSE06": 57.3}, "η": {"r²SCAN": 0.31, "LAK": 0.3, "HSE06": 0.33}}], "other_atoms_within_4_Å": {"columns": "the atom (and its neighbours), its distance from the defect in Å, C_Q in MHz in the perfect film in r²SCAN, the same here in r²SCAN, LAK and HSE06, and η here in r²SCAN", "rows": ["O 102 (GaZn2) 1.71 4.71 4.17 3.90 4.33 0.79", "Zn 28 (4 O, was 5 O) 2.30 -16.6 19.1 19.6 19.5 0.89", "Ga 23 (4 O) 2.48 13.0 8.2 8.2 8.5 0.69", "Zn 34 (4 O) 2.55 21.5 23.0 23.3 23.3 0.77", "In 9 (5 O) 2.56 -203 95 92 97 0.61", "O 126 (InGaZn2) 2.90 -3.14 -3.23 -3.16 -3.26 0.17", "O 107 (In2Zn, was In2Zn2) 2.97 -2.52 -3.02 -2.82 -3.20 0.86", "O 118 (In2Zn2) 2.98 -3.50 -3.24 -3.05 -3.46 0.92", "O 144 (InZn3) 3.08 -3.29 -3.11 -2.96 -3.31 0.53", "Zn 44 (4 O) 3.14 9.3 12.8 13.1 13.2 0.42", "O 128 (InZn3) 3.23 2.04 1.38 1.35 1.44 0.89", "O 155 (InZn3) 3.41 2.27 -2.61 -2.46 -2.78 0.82", "O 83 (InGaZn) 3.68 4.84 5.04 4.64 5.29 0.82", "O 78 (InGa2Zn) 3.71 1.26 1.45 1.37 1.59 0.58", "O 110 (In2GaZn) 3.72 -2.18 -2.30 -2.19 -2.37 0.90", "Zn 37 (5 O, was 4 O) 3.78 19.6 18.2 18.8 18.5 0.58", "O 150 (InZn3) 3.83 1.95 1.89 1.73 2.01 0.32", "In 11 (5 O) 3.86 -124 123 120 130 0.70", "O 135 (GaZn3) 3.88 -2.92 -3.02 -2.85 -3.19 0.64", "O 99 (GaZn2) 3.89 3.52 -3.30 -3.10 -3.47 0.92", "In 0 (6 O) 3.98 -310 -340 -338 -360 0.52"]}, "run_times": ["r²SCAN ground state, with core levels and field gradients, in VASP, 2 runs (156 to 157 atoms): 383 to 456 s each on 16 vCPUs (AMD EPYC).", "LAK ground state, with core levels and field gradients, in VASP (157 atoms): 847 s on 16 vCPUs (AMD EPYC).", "HSE06 ground state, with core levels and field gradients, in VASP (157 atoms): 2,719 s on 16 vCPUs (AMD EPYC)."]}